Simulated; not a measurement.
{"formula": "Y2Ni4GeP3", "space_group": "P4mm", "property": "electric field gradients and quadrupole couplings", "method": {"name": "r²SCAN", "program": "our DFT code", "known_error": "In our tests on 74 crystals, 83 quadrupole couplings of various elements lay typically 10% from the measured ones, and within 25% four times in five, though small ones can be far off."}, "notes": ["The gradients are for atoms at rest. Vzz is the tensor's principal value of largest size. A coupling is the size of eQVzz/h, for the isotope's tabulated quadrupole moment Q (Stone, IAEA, INDC(NDS)-0833, 2021). A site's number counts its element's sites in the structure's order."], "caution": "Some of these results are doubtful; see the notes after them.", "values": {"sites": {"Y1": {"Vzz_1e21_V_per_m2": -2.37, "asymmetry": 0.0}, "Y2": {"Vzz_1e21_V_per_m2": -0.32, "asymmetry": 0.0}, "Ni1": {"Vzz_1e21_V_per_m2": 1.3, "asymmetry": 0.82, "isotope": "61Ni", "quadrupole_coupling_size_MHz": 5.1, "highest_NQR_line_MHz": 2.82}, "Ni2": {"Vzz_1e21_V_per_m2": 1.02, "asymmetry": 0.87, "isotope": "61Ni", "quadrupole_coupling_size_MHz": 4.0, "highest_NQR_line_MHz": 2.24}, "Ge": {"Vzz_1e21_V_per_m2": 9.0, "asymmetry": 0.0, "Vzz_axis": "along c (towards a neighbouring P)", "isotope": "73Ge", "quadrupole_coupling_size_MHz": 42.7, "highest_NQR_line_MHz": 7.11}, "P1": {"Vzz_1e21_V_per_m2": 4.06, "asymmetry": 0.0}, "P2": {"Vzz_1e21_V_per_m2": 5.7, "asymmetry": 0.0}, "P3": {"Vzz_1e21_V_per_m2": 6.38, "asymmetry": 0.0}}}, "structure": {"cell": {"a": 3.893, "c": 9.498}, "sites": [["Y", "1a", 0, 0, 0], ["Y", "1b", 0.5, 0.5, 0.4895], ["Ni", "2c", 0.5, 0, 0.2416], ["Ni", "2c", 0.5, 0, 0.7587], ["Ge", "1a", 0, 0, 0.6212], ["P", "1a", 0, 0, 0.3662], ["P", "1b", 0.5, 0.5, 0.1205], ["P", "1b", 0.5, 0.5, 0.8736]], "relaxed_in": "r²SCAN", "starting_structure": "a calculated one, made by putting other elements into a structure from the Materials Project or the Crystallography Open Database and relaxing it with the learned potential PET-OMat"}, "ground_state": {"method": "r²SCAN", "program": "our DFT code", "energy_above_hull_meV_per_atom": 20, "magnetic_order": "none"}, "notes_on_the_results": {"notes": ["By Löwdin's projections, Ge's p orbital along the axis of Vzz holds 0.91 electrons, and the two across it 1.14 each on average. These counts move charge from anions to cations, so they compare only between sites with like neighbours, and to about 0.03 electron. In our tests such counts followed large changes of a gradient, but not always those of about 10%.", "The gradient at Ni1 and Ni2 is less sure than the known error says. In our repeats of gradients over 0.3 × 10²¹ V/m² that passed our other checks, our DFT code's and VASP's sizes differed by over a quarter at 17 of 48 sites of Ni and 12 of 44 of Ir, against 4% of all others.", "At Y1, Y2, Ni1, Ni2, P1, P2 and P3, a coarser mesh of k-points may change the gradient by up to a quarter, or by 0.04 × 10²¹ V/m² where it is small.", "Where the asymmetry is near 1, Vzz's sign and axis say little."]}, "run_times": {"this_property": ["Our DFT code, r²SCAN single point with electric field gradients (10 atoms, 2,700 k-points): 33 s on 16 vCPUs (AMD EPYC).", "Our DFT code, r²SCAN single point with electric field gradients (10 atoms, 1,280 k-points): 60 s on 4 vCPUs (AMD EPYC).", "Our DFT code, r²SCAN single point (10 atoms, 600 k-points): 50 s on 4 vCPUs (AMD EPYC).", "Together these used 16 vCPU-minutes."]}}